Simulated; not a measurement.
{"fragment": "Cu(P(CH3)3)Cp", "formula": "CuPC8H14", "abbreviations": {"Cp": "cyclopentadienyl, C5H5"}, "face": "θ-CuAl₂(101)", "about": "Part of a network of reactions for the thermal atomic layer deposition of CuAl2 on itself. The slab was cut from the crystal at rev-vdW-DF2's lattice (a = 6.044, c = 4.870 Å), and is 6.3 Å thick, with its lowest 42% of atoms held and Al and Cu outermost. In rev-vdW-DF2 its surface energy is 20% above that of the lowest face that was tried, (001), at chemical potentials midway between those of the film's equilibria with its two neighbouring solids. In rev-vdW-DF2's tests of this slab with Cl, CO and an adatom, a finer k-mesh than the energies' moved an energy of adsorption by up to 0.03 eV (2.5%), a wider cell (where the site was the same) by 0.01 eV (1.1%), and more held layers by 0.11 eV (10.4%), where the percentages are of those energies' mean size. By rev-vdW-DF2's static energies this ending would take up more Al even at the film's Al-poor limit, so a lone fragment here binds to a face that would probably be partly covered. The film is taken to be this form of the crystal, though it may grow in another, or be amorphous.", "method": "Plane-wave PAW DFT. rev-vdW-DF2 made the structures and vibrations, from starts that learned potentials proposed, and r²SCAN+rVV10, optB88-vdW and RPBE are single points on those structures. optB88-vdW is close kin to rev-vdW-DF2, so their agreement shows little, and RPBE has no dispersion, so it binds large fragments too weakly. A star marks what is adsorbed. Each fragment is alone in its cell on a clean face, where a film that grows is crowded and rough. Energies are electronic, with no zero-point energy unless they say so. The slab is Al64Cu32, with its lowest 40 atoms held, in a cell of 1.88 nm² by 25 Å, with a dipole correction. Its k-mesh is 2×2 shifted for structures and 2×2 shifted for energies, which are extrapolated from a Gaussian smearing of 0.2 eV. Each energy had a search for lower electronic states. rev-vdW-DF2's also tested for a magnet, and the other methods have spin only where it found one. Free molecules and solids were relaxed in rev-vdW-DF2 too, in cells and meshes of their own, and each method has one cutoff for them and the slab. Atoms count as bonded within 1.22 times the sum of their covalent radii plus 0.1 Å, and hollows of different stacking aren't told apart. Wavenumbers are with the slab held still, so by the reduced mass the stretch of a bond to one of its atoms is too low, by up to about half where that atom is much the lighter.", "search": "The learned potential PET-MAD relaxed 112 starts, which were made by bringing the free molecule down onto the face, so a form that lies behind a barrier isn't among them. It then tried 96 changes to the lowest. Another learned potential relaxed 144 more starts. DFT relaxed 5 of the proposed structures.", "known_errors": ["Against 9 binding energies of H, O and small molecules on Ru, Rh and Ir, derived from measurements, the mean absolute error was 0.33 eV (29% of the mean size) in rev-vdW-DF2, 0.49 (43%) in r²SCAN+rVV10, 0.33 (29%) in optB88-vdW and 0.29 (25%) in RPBE. In rev-vdW-DF2, all of them were too strong. RPBE's error is mostly that of NH₃ and two alkanes, which it binds too weakly or not at all. In rev-vdW-DF2, 7 differences between them of over 0.2 eV (0.61 on average) were 25% off, and 100% had the right sign. So rev-vdW-DF2 missed our pass mark (0.2 eV and 25%, with differences under 50% off and 85% right in sign). Trends between faces are barely tested. No measured case had a halogen, a precursor or a large ligand, or was on Mo or a compound.", "In all 26 whole reactions that were checked against tabulated enthalpies (of metal halides, carbonyls and RuO₄), all four methods put the way from the gaseous precursor to the film too far uphill, by a mean 1.6 to 1.9 eV a molecule (47% to 57% of the mean size). Their spread doesn't show this error, and how it's shared among the steps is unknown.", "A random 75 early fragments were searched again, about three times as hard and from another seed. In rev-vdW-DF2 that found a state over 0.1 eV lower (3% of a mean formation energy) in 6 of them, by at most 0.8 eV. The larger ones among them had had about 50 to 65 starts on PET-MAD, where later ones have 112."], "adsorption_energy_eV": {"reaction": "Cu(P(CH3)3)Cp(g) → Cu(P(CH3)3)(Cp)*", "rev-vdW-DF2": -1.72, "r²SCAN+rVV10": -1.92, "optB88-vdW": -1.87, "RPBE": -0.32, "range": "1.60 eV, 110% of their mean size (0.20 eV without RPBE)", "signs": "agree"}, "formation_energy_eV": {"reaction": "Cu(solid) + 8 CH4(g) + PH3(g) → Cu(P(CH3)3)(Cp)* + 10.5 H2(g)", "rev-vdW-DF2": 5.98, "r²SCAN+rVV10": 6.66, "optB88-vdW": 5.83, "RPBE": 8.27, "range": "2.44 eV, 36% of their mean size (0.83 eV without RPBE)", "signs": "agree"}, "desorption": {"about": "Whole, by detailed balance with an ideal gas, assuming that every collision sticks with no barrier, on 15 sites a nm². It may react sooner. The adsorbate's atoms vibrate harmonically on a rigid slab, with imaginary modes and those under 50 cm⁻¹ raised to that, which understates the entropy of what is loosely bound.", "°C": [200, 300, 400], "rev-vdW-DF2_zero_point_change_on_adsorbing_eV": -0.01, "free_energy_of_adsorption_at_10_Pa_eV": {"rev-vdW-DF2": [-0.34, -0.07, 0.21], "r²SCAN+rVV10": [-0.54, -0.26, 0.01], "optB88-vdW": [-0.49, -0.21, 0.06]}, "log10_rate_constant_per_s": {"rev-vdW-DF2": [0.1, 3.1, 5.2], "r²SCAN+rVV10": [-2.0, 1.4, 3.8], "optB88-vdW": [-1.5, 1.8, 4.1], "range": [2.1, 1.7, 1.4]}, "unbound_at_this_structure_or_too_weakly_bound_for_a_rate_in": ["RPBE"]}, "in_rev-vdW-DF2": {"bonded": "Cu to 2 Al and 1 Cu; C to 1 Al", "bonds_to_the_slab_Å": {"Cu1–Cu(s)": [2.38], "Cu1–Al(s)": [2.51, 2.62], "C15–Al(s)": [2.18]}, "own_bonds_Å": {"Cu1–P6": 2.26, "C2–P6": 1.83, "P6–C7": 1.83, "P6–C11": 1.84, "C15–C17": 1.45, "C17–C19": 1.4, "C19–C21": 1.43, "C15–C23": 1.45, "C21–C23": 1.39}, "bader_charge_e": -0.62, "bader_charges_e": {"Cu1": -0.14, "C2": -0.54, "P6": 1.54, "C7": -0.55, "C11": -0.52, "C15": -0.45, "C17": -0.11, "C19": -0.1, "C21": -0.06, "C23": -0.11}, "work_function_eV": {"clean": 4.58, "with_it": 3.75}, "d_band_centre_of_the_bonded_atoms_when_clean_eV": -3.3, "largest_move_of_a_slab_atom_Å": 0.14, "wavenumbers_cm-1": "29 51 53 65 73 81 88 100 112 122 151 155 181 191 202 220 229 231 248 256 328 581 591 647 693 707 718 721 751 769 785 818 824 827 833 868 930 932 937 979 991 1048 1050 1100 1232 1269 1270 1292 1305 1359 1389 1390 1392 1401 1404 1417 1422 1453 2924 2931 2946 3000 3010 3021 3023 3025 3037 3068 3096 3101 3114 3129", "poses_and_their_eV_above_it_on_the_structures_mesh": [["Cu to 2 Al and 1 Cu; C to 1 Al", 0.0], ["Cu to 2 Al and 1 Cu; C to 1 Al", 0.04], ["Cu to 2 Al and 1 Cu; C to 1 Al (×2)", 0.06], ["Cu to 2 Al and 1 Cu", 0.58]], "structure_Å": "Cu1 0.00 0.00 1.58; C2 -2.85 -0.73 3.46; H3 -3.40 -0.92 2.53; H4 -3.27 -1.33 4.27; H5 -2.94 0.34 3.70; P6 -1.08 -1.14 3.20; C7 -1.08 -2.96 3.03; H8 -1.56 -3.25 2.09; H9 -0.04 -3.32 2.99; H10 -1.61 -3.44 3.87; C11 -0.40 -0.92 4.90; H12 -1.01 -1.47 5.63; H13 -0.38 0.14 5.17; H14 0.63 -1.30 4.93; C15 0.91 3.38 2.27; H16 0.39 4.32 2.45; C17 0.45 2.12 2.82; H18 -0.56 1.95 3.19; C19 1.57 1.29 2.99; H20 1.60 0.31 3.46; C21 2.74 2.00 2.56; H22 3.75 1.61 2.57; C23 2.36 3.28 2.18; H24 3.03 4.08 1.86; Al(s) -1.37 -0.42 -0.61; Cu(s) 0.78 0.95 -0.46; Al(s) 1.26 -1.44 -0.04; Al(s) 0.73 3.47 0.10"}, "doubts": ["Some of these results are doubtful; see the notes after them."], "notes_on_the_results": {"doubts": ["In DFT 1 of its 5 starts didn't stay whole, and the lowest of those became Cu(P(CH3)3)* + (Cp)*, so this minimum may be a high and short-lived one, whose energy is no guide to how strongly the face binds it."]}, "run_times": ["a search for a fragment's poses with the learned potential PET-MAD (120 atoms): 1,243 s on 16 vCPUs (Intel Xeon).", "relaxations with a learned potential, and not DFT (120 atoms): 23 s on one shared H100.", "rev-vdW-DF2 relaxation of a slab, 6 runs (96 to 120 atoms): 142 to 1,001 s each on 16 vCPUs (AMD EPYC, Intel Xeon).", "rev-vdW-DF2 single point on a slab, with a search for lower electronic states, 4 runs (96 to 120 atoms): 40 to 291 s each on 16 vCPUs (AMD EPYC, Intel Xeon).", "r²SCAN+rVV10 single point on a slab, with a search for lower electronic states, 2 runs (96 to 120 atoms): 136 to 247 s each on 16 vCPUs (AMD EPYC, Intel Xeon).", "optB88-vdW single point on a slab, with a search for lower electronic states, 2 runs (96 to 120 atoms): 31 to 79 s each on 16 vCPUs (AMD EPYC, Intel Xeon).", "RPBE single point on a slab, with a search for lower electronic states, 2 runs (96 to 120 atoms): 27 to 53 s each on 16 vCPUs (AMD EPYC, Intel Xeon).", "rev-vdW-DF2 force constants of an adsorbate by finite differences in the DFT code, 4 runs (120 atoms): 895 to 1,204 s each on 16 vCPUs (AMD EPYC, Intel Xeon)."]}